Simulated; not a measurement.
{"material": "amorphous SiO₂/largely crystalline HfO₂ with an oxide layer of 50% Mo and 50% Yb", "family": "dipole layers between amorphous silica and largely crystalline hafnia", "design": {"dopant": "Yb", "codopant": "Mo", "share": 50}, "added_cations_1e14_per_cm2": {"Mo": 3.63, "Yb": 3.63}, "method": "Learned potentials made this structure. NEP89 quenched the two films, and PET-MAD relaxed them, and then, with every mass set to 25 u, melted the middle of the stack at 5000 K, held it at 3200 K for 4.5 ps, cooled it to 1400 K in 9 ps and then to 100 K, and relaxed it. r²SCAN in VASP at 420 eV (PAW, Γ point, dipole correction) then relaxed it for up to 12 steps, towards 0.12 eV/Å. Atoms tagged 0 stayed where the potentials put them, and those tagged 2 moved as one body. A threshold shift is the vacuum step of a blank, which is the same stack with a layer of HfO₂, less this stack's. The learned potential is poor for open 4f shells, so it melted Lu in place of Yb, and only the DFT relaxation tells the two apart. There Yb is trivalent, with its 4f electrons held in the core, so their levels are left out of the gap. Our DFT code has no PAW file of Eu, Gd or Yb with 4f in the core, so VASP calculated these cells. The undoped ones are our DFT code's.", "check_against_measurements": "This method missed its check: for six elements, differences between mean shifts were 0.32 V off, where 0.25 was allowed and predicting no change gives 0.44. That supports a large change's direction, and not its size. The other quantities are unchecked. No measured shift was compared for Mo. No measured shift was compared for Yb.", "limits": "There is no silicon channel, gate metal or fixed charge, and the layer was put at the interface by hand. The potentials have no explicit long-range electrostatics. PET-MAD's energies favour large dipoles more than r²SCAN's do, so it probably exaggerates differences between layers. The slab's free faces can set its gap. The melt's height is fixed by an assumed volume for each oxide, which the added thickness mostly repeats.", "note": "This is one small glass. Its step scatters from glass to glass by 0.6 to 1.2 V, depending on the layer, so only the mean of many is a prediction. A state's shares are of its weight inside VASP's PAW spheres, and another division would give other shares.", "zero_of_the_shifts": "The blank only adds HfO₂ to HfO₂, which should shift nothing, yet its vacuum step lies 0.26 ± 0.05 V from that of the stack with no layer, for an unknown cause. So the zero of these shifts is unsure by about that much, and those from the blank were mostly more negative than the measured ones. This layer's mean shift is negative from the blank and positive from the stack with no layer, so the calculation doesn't show which way it moves a threshold.", "threshold_shift_of_all_cells_V": {"mean": -0.118, "standard_error": 0.078, "cells": 128, "mean_from_the_stack_with_no_layer": 0.147}, "r2SCAN": {"vacuum_step_hafnia_less_silica_eV": -1.316, "slab_gap_eV": 2.599, "highest_filled_state_shares": {"O": 0.92, "Si": 0.01, "Hf": 0.03, "Yb": 0.04, "Mo": 0.0}, "lowest_empty_state_shares": {"O": 0.25, "Si": 0.0, "Hf": 0.06, "Yb": 0.02, "Mo": 0.67}, "threshold_shift_V": 0.087, "largest_force_left_eV_per_angstrom": 0.389, "dopants": {"Mo": {"effective_coordination_number": 4.05, "oxygen_bond_angstrom": 1.787, "share_of_its_oxygens_on_Si": 0.0, "share_of_its_oxygens_on_Hf": 0.71}, "Yb": {"effective_coordination_number": 5.42, "oxygen_bond_angstrom": 2.211, "share_of_its_oxygens_on_Si": 0.22, "share_of_its_oxygens_on_Hf": 0.56}}, "Si_O_Si_bridges": 46, "oxygens_on_one_Si": 4, "O_O_bonds": 0}, "structure_from_the_learned_potentials": {"cell_angstrom": [10.5, 10.5, 30.0], "elements": "O Si O O Si Si O O O O O Si O Si O Si O O Si O O O O Si Si O Si O Si O Si O O O Si Si O O Si O O O Si O Si O Si Si Si O O O Si Si O O O Si O O O O O O O Si O O O O O O O O O Hf Hf O O O O O O O O Hf O O O O O O O Hf O O O O O O Hf Hf O O O O Hf O Hf Hf O O O Hf Hf O O O O Hf O O O Hf O Hf O O O Hf Hf Hf O Hf O Hf O Hf Hf Hf Hf O O Hf O O O O O O Yb O O Mo Yb Mo Yb O O Mo O O O O Mo Yb O O O O", "tags": "10000011001001100010110110111100101010111001000100110000111000100000101021221112222212211222121221111221111112211112122111212222222222111122111111111111111111111111111111", "positions_angstrom": [[8.378, 9.455, 9.676], [5.124, 1.172, 6.267], [5.323, 3.706, 8.605], [8.865, 1.651, 5.97], [7.66, 2.62, 6.489], [10.136, 1.412, 6.94], [7.836, 1.765, 12.598], [4.03, 0.282, 10.471], [8.237, 4.099, 6.236], [4.528, 6.225, 8.611], [0.027, 8.388, 12.246], [8.641, 9.618, 8.097], [7.549, 8.554, 5.245], [4.929, 10.383, 11.762], [2.983, 2.636, 12.101], [0.167, 6.698, 8.631], [8.772, 8.165, 7.395], [3.753, 8.69, 9.072], [2.907, 10.031, 9.541], [9.89, 0.076, 7.818], [9.808, 4.27, 10.178], [5.314, 1.222, 12.634], [0.75, 8.021, 7.835], [9.602, 7.28, 11.566], [0.836, 9.778, 12.116], [2.434, 0.303, 8.131], [7.249, 8.71, 10.574], [8.058, 7.752, 11.583], [2.331, 3.531, 10.981], [3.314, 4.302, 9.969], [5.025, 7.752, 8.656], [9.002, 6.321, 5.426], [6.317, 1.963, 10.357], [10.246, 2.674, 7.969], [9.364, 1.766, 11.945], [6.013, 2.256, 8.802], [10.244, 0.483, 12.347], [3.163, 4.462, 7.208], [10.296, 2.836, 9.563], [1.418, 4.722, 11.662], [6.376, 9.789, 11.364], [3.552, 1.296, 5.887], [1.809, 5.321, 6.905], [1.585, 9.818, 13.574], [9.44, 5.14, 6.455], [1.423, 5.681, 8.458], [2.34, 0.419, 6.521], [10.329, 4.528, 11.719], [8.935, 7.883, 5.786], [7.305, 10.165, 7.372], [1.677, 9.825, 10.68], [9.986, 3.152, 12.531], [4.047, 4.688, 8.6], [1.264, 8.144, 6.286], [5.156, 1.198, 7.905], [0.493, 4.634, 6.185], [6.243, 7.827, 9.696], [6.374, 2.316, 11.939], [9.313, 1.775, 10.327], [9.471, 5.82, 7.932], [0.996, 1.225, 6.115], [10.416, 8.448, 5.382], [5.863, 3.706, 12.46], [2.024, 6.709, 6.039], [6.22, 2.295, 5.777], [6.49, 9.203, 6.324], [7.465, 2.416, 8.093], [5.609, 8.139, 7.18], [10.21, 7.119, 10.084], [2.268, 9.375, 5.998], [1.317, 2.601, 10.064], [5.518, 10.246, 5.59], [4.433, 5.09, 24.705], [5.385, 10.231, 19.155], [6.918, 10.339, 22.937], [8.392, 3.339, 24.324], [1.648, 5.294, 18.966], [5.537, 5.072, 21.133], [3.021, 1.613, 20.645], [1.668, 3.336, 22.938], [4.435, 8.588, 24.701], [6.915, 3.34, 22.941], [9.64, 3.348, 22.737], [4.436, 1.589, 24.702], [2.74, 9.859, 18.834], [5.803, 5.09, 23.232], [4.393, 10.341, 22.744], [1.415, 8.912, 16.639], [8.422, 5.316, 20.471], [1.668, 6.836, 22.94], [1.993, 1.584, 24.752], [9.688, 1.591, 24.69], [2.792, 7.16, 18.756], [0.554, 5.086, 23.223], [4.527, 1.482, 17.664], [7.247, 8.59, 24.753], [1.992, 5.084, 24.753], [10.361, 1.586, 20.944], [7.361, 1.693, 17.17], [0.062, 3.916, 18.767], [9.625, 10.201, 20.572], [0.557, 8.585, 23.221], [4.389, 6.841, 22.746], [3.06, 5.172, 20.456], [0.107, 9.64, 18.875], [0.362, 6.953, 18.94], [9.781, 6.877, 20.657], [5.829, 6.857, 19.196], [3.349, 9.352, 14.533], [0.558, 1.585, 23.22], [7.248, 1.588, 24.752], [7.152, 7.079, 15.045], [8.064, 2.927, 19.468], [7.643, 1.748, 15.167], [4.106, 3.287, 20.632], [1.993, 8.587, 24.752], [3.027, 0.605, 15.327], [6.917, 6.839, 22.942], [1.67, 10.337, 22.935], [6.754, 4.997, 19.406], [8.408, 8.296, 20.399], [1.449, 1.47, 17.31], [9.686, 5.091, 24.697], [9.666, 3.484, 20.559], [9.688, 8.588, 24.693], [8.394, 6.837, 24.325], [4.388, 3.344, 22.747], [9.64, 6.84, 22.736], [7.246, 5.089, 24.755], [3.138, 3.335, 24.331], [8.394, 10.338, 24.322], [5.805, 1.588, 23.23], [9.644, 10.34, 22.736], [3.14, 10.335, 24.328], [0.306, 8.597, 21.19], [6.447, 1.543, 19.011], [5.638, 8.567, 21.14], [4.179, 6.942, 20.607], [3.14, 6.835, 24.331], [5.806, 8.59, 23.23], [3.98, 10.362, 20.662], [7.324, 8.662, 17.416], [0.452, 5.112, 21.035], [6.731, 8.76, 19.464], [7.535, 4.844, 17.539], [9.581, 1.347, 15.706], [3.125, 8.569, 20.966], [8.465, 3.604, 15.36], [3.233, 3.276, 15.817], [3.142, 4.945, 13.997], [9.04, 3.166, 17.374], [7.425, 10.06, 14.873], [4.761, 5.616, 16.203], [6.771, 8.653, 15.738], [4.189, 2.984, 13.753], [3.128, 5.722, 15.567], [6.804, 4.856, 15.575], [5.985, 2.893, 15.035], [7.86, 0.15, 19.696], [3.043, 2.289, 17.268], [1.862, 5.392, 16.826], [5.576, 1.629, 21.03], [4.236, 9.377, 12.799], [5.027, 8.894, 15.731], [1.578, 8.654, 18.393], [0.842, 0.322, 15.616], [5.493, 3.417, 19.127], [2.88, 7.416, 15.049], [2.867, 3.505, 18.602], [9.637, 5.85, 12.331]]}, "structure_after_r2SCAN": {"cell_angstrom": [10.5, 10.5, 30.0], "elements": "O Si O O Si Si O O O O O Si O Si O Si O O Si O O O O Si Si O Si O Si O Si O O O Si Si O O Si O O O Si O Si O Si Si Si O O O Si Si O O O Si O O O O O O O Si O O O O O O O O O Hf Hf O O O O O O O O Hf O O O O O O O Hf O O O O O O Hf Hf O O O O Hf O Hf Hf O O O Hf Hf O O O O Hf O O O Hf O Hf O O O Hf Hf Hf O Hf O Hf O Hf Hf Hf Hf O O Hf O O O O O O Yb O O Mo Yb Mo Yb O O Mo O O O O Mo Yb O O O O", "tags": "10000011001001100010110110111100101010111001000100110000111000100000101021221112222212211222121221111221111112211112122111212222222222111122111111111111111111111111111111", "positions_angstrom": [[8.41, 9.434, 9.672], [5.124, 1.172, 6.267], [5.323, 3.706, 8.605], [8.865, 1.651, 5.97], [7.66, 2.62, 6.489], [10.136, 1.412, 6.94], [7.899, 1.778, 12.543], [4.064, 0.314, 10.421], [8.237, 4.099, 6.236], [4.528, 6.225, 8.611], [0.104, 8.372, 12.263], [8.641, 9.618, 8.097], [7.549, 8.554, 5.245], [4.981, 10.404, 11.696], [3.024, 2.632, 12.106], [0.167, 6.698, 8.631], [8.772, 8.165, 7.395], [3.753, 8.69, 9.072], [2.928, 10.04, 9.526], [9.89, 0.076, 7.818], [9.835, 4.272, 10.182], [5.385, 1.228, 12.585], [0.75, 8.021, 7.835], [9.645, 7.285, 11.584], [0.9, 9.771, 12.094], [2.434, 0.303, 8.131], [7.279, 8.694, 10.568], [8.102, 7.766, 11.596], [2.369, 3.542, 11.0], [3.325, 4.318, 9.973], [5.025, 7.752, 8.656], [9.002, 6.321, 5.426], [6.359, 1.929, 10.328], [10.246, 2.674, 7.969], [9.425, 1.743, 11.898], [6.013, 2.256, 8.802], [10.277, 0.457, 12.333], [3.163, 4.462, 7.208], [10.339, 2.848, 9.554], [1.449, 4.727, 11.683], [6.435, 9.815, 11.325], [3.552, 1.296, 5.887], [1.809, 5.321, 6.905], [1.715, 9.903, 13.497], [9.44, 5.14, 6.455], [1.423, 5.681, 8.458], [2.34, 0.419, 6.521], [10.362, 4.526, 11.722], [8.935, 7.883, 5.786], [7.305, 10.165, 7.372], [1.705, 9.82, 10.649], [10.053, 3.12, 12.497], [4.047, 4.688, 8.6], [1.264, 8.144, 6.286], [5.156, 1.198, 7.905], [0.493, 4.634, 6.185], [6.249, 7.831, 9.696], [6.434, 2.331, 11.889], [9.366, 1.758, 10.29], [9.471, 5.82, 7.932], [0.996, 1.225, 6.115], [10.416, 8.448, 5.382], [5.948, 3.73, 12.381], [2.024, 6.709, 6.039], [6.22, 2.295, 5.777], [6.49, 9.203, 6.324], [7.465, 2.416, 8.093], [5.609, 8.139, 7.18], [10.229, 7.112, 10.092], [2.268, 9.375, 5.998], [1.357, 2.622, 10.061], [5.518, 10.246, 5.59], [4.919, 5.408, 24.347], [5.854, 10.528, 18.839], [7.404, 10.656, 22.579], [8.878, 3.657, 23.966], [2.054, 5.604, 18.705], [6.018, 5.369, 20.789], [3.529, 1.902, 20.359], [2.154, 3.654, 22.58], [4.921, 8.906, 24.344], [7.401, 3.658, 22.584], [10.126, 3.665, 22.379], [4.922, 1.907, 24.344], [3.134, 10.17, 18.614], [6.289, 5.408, 22.874], [4.879, 10.659, 22.387], [2.031, 9.29, 16.272], [8.892, 5.648, 20.074], [2.154, 7.154, 22.583], [2.479, 1.902, 24.394], [10.174, 1.909, 24.332], [3.228, 7.501, 18.445], [1.04, 5.404, 22.866], [4.83, 1.691, 17.414], [7.733, 8.908, 24.395], [2.478, 5.401, 24.396], [10.8, 1.899, 20.566], [7.718, 1.99, 16.94], [0.462, 4.229, 18.419], [10.1, 10.502, 20.202], [1.043, 8.903, 22.863], [4.875, 7.159, 22.388], [3.543, 5.518, 20.142], [0.512, 9.92, 18.462], [0.801, 7.268, 18.607], [10.228, 7.199, 20.32], [6.301, 7.157, 18.88], [3.522, 9.515, 14.462], [1.044, 1.903, 22.862], [7.734, 1.906, 24.394], [7.386, 7.32, 14.696], [8.48, 3.26, 19.157], [7.89, 1.972, 14.946], [4.561, 3.615, 20.314], [2.479, 8.905, 24.394], [3.299, 0.969, 14.879], [7.403, 7.156, 22.584], [2.156, 10.654, 22.577], [7.203, 5.286, 19.05], [8.896, 8.619, 20.026], [1.775, 1.689, 17.087], [10.172, 5.409, 24.34], [10.106, 3.797, 20.194], [10.174, 8.905, 24.335], [8.88, 7.155, 23.967], [4.874, 3.662, 22.389], [10.126, 7.158, 22.378], [7.732, 5.406, 24.397], [3.624, 3.653, 23.973], [8.88, 10.655, 23.964], [6.291, 1.906, 22.872], [10.129, 10.657, 22.378], [3.626, 10.653, 23.97], [0.788, 8.914, 20.826], [6.891, 1.848, 18.757], [6.134, 8.887, 20.801], [4.677, 7.242, 20.28], [3.626, 7.153, 23.973], [6.292, 8.907, 22.872], [4.46, 10.642, 20.347], [7.706, 8.854, 17.089], [0.917, 5.425, 20.674], [7.203, 9.071, 19.129], [7.88, 5.116, 17.162], [9.871, 1.684, 15.52], [3.636, 8.855, 20.667], [8.689, 3.824, 15.004], [3.513, 3.568, 15.752], [3.45, 4.99, 13.78], [9.398, 3.465, 17.014], [7.732, 10.278, 14.629], [5.08, 5.897, 15.928], [7.033, 8.869, 15.452], [4.284, 2.883, 13.763], [3.44, 5.882, 15.287], [7.033, 5.056, 15.218], [6.213, 3.027, 14.904], [8.324, 0.456, 19.37], [3.346, 2.542, 17.173], [2.213, 5.647, 16.622], [6.061, 1.953, 20.719], [4.287, 9.363, 12.69], [5.279, 9.176, 15.536], [2.032, 8.951, 18.064], [1.116, 0.664, 15.338], [5.906, 3.718, 18.793], [3.125, 7.526, 14.686], [3.202, 3.761, 18.496], [9.665, 5.845, 12.339]]}, "run_times": ["melt and quench of 2 cells with the learned potential PET-MAD, 64 runs (170 atoms): 2,215 to 4,688 s each on 4 vCPUs (AMD EPYC, Intel Xeon).", "r²SCAN relaxation in VASP, 128 runs (170 atoms): 1,305 to 7,396 s each on 16 vCPUs (AMD EPYC, Intel Xeon).", "HSE06 single point in VASP, 4 runs (170 atoms): 1,923 to 3,424 s each on 16 vCPUs (AMD EPYC, Intel Xeon)."]}